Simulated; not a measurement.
{"material": "amorphous SiO₂/largely crystalline HfO₂ with an oxide layer of 75% Ga and 25% Ba", "family": "dipole layers between amorphous silica and largely crystalline hafnia", "design": {"dopant": "Ga", "codopant": "Ba", "share": 25}, "added_cations_1e14_per_cm2": {"Ba": 1.81, "Ga": 5.44}, "method": "Learned potentials made this structure. NEP89 quenched the two films, and PET-MAD relaxed them, and then, with every mass set to 25 u, melted the middle of the stack at 5000 K, held it at 3200 K for 4.5 ps, cooled it to 1400 K in 9 ps and then to 100 K, and relaxed it. r²SCAN at 500 eV (PAW, Γ point, dipole correction) then relaxed it for up to 12 steps, towards 0.12 eV/Å. Atoms tagged 0 stayed where the potentials put them, and those tagged 2 moved as one body. The undoped stacks' and crystalline oxides' values were calculated beforehand in the DFT code, with the same PAW files. A threshold shift is the vacuum step of a blank, which is the same stack with a layer of HfO₂, less this stack's.", "check_against_measurements": "This method missed its check: for six elements, differences between mean shifts were 0.32 V off, where 0.25 was allowed and predicting no change gives 0.44. That supports a large change's direction, and not its size. The other quantities are unchecked. No measured shift was compared for Ba. No measured shift was compared for Ga.", "limits": "There is no silicon channel, gate metal or fixed charge, and the layer was put at the interface by hand. The potentials have no explicit long-range electrostatics. PET-MAD's energies favour large dipoles more than r²SCAN's do, so it probably exaggerates differences between layers. The slab's free faces can set its gap. The melt's height is fixed by an assumed volume for each oxide, which the added thickness mostly repeats.", "note": "This is one small glass. Its step scatters from glass to glass by 0.6 to 1.2 V, depending on the layer, so only the mean of many is a prediction. A state's shares are as the DFT code divides it among the atoms, and another division would give other shares.", "zero_of_the_shifts": "The blank only adds HfO₂ to HfO₂, which should shift nothing, yet its vacuum step lies 0.26 ± 0.05 V from that of the stack with no layer, for an unknown cause. So the zero of these shifts is unsure by about that much, and those from the blank were mostly more negative than the measured ones.", "threshold_shift_of_all_cells_V": {"mean": -0.39, "standard_error": 0.079, "cells": 128, "mean_from_the_stack_with_no_layer": -0.126}, "r2SCAN": {"vacuum_step_hafnia_less_silica_eV": -1.536, "slab_gap_eV": 4.016, "highest_filled_state_shares": {"O": 0.94, "Si": 0.0, "Hf": 0.06, "Ga": 0.0, "Ba": 0.0}, "lowest_empty_state_shares": {"O": 0.55, "Si": 0.01, "Hf": 0.23, "Ga": 0.16, "Ba": 0.04}, "threshold_shift_V": 0.035, "largest_force_left_eV_per_angstrom": 0.078, "dopants": {"Ba": {"effective_coordination_number": 6.52, "oxygen_bond_angstrom": 2.792, "share_of_its_oxygens_on_Si": 0.38, "share_of_its_oxygens_on_Hf": 0.62}, "Ga": {"effective_coordination_number": 4.05, "oxygen_bond_angstrom": 1.877, "share_of_its_oxygens_on_Si": 0.22, "share_of_its_oxygens_on_Hf": 0.78}}, "Si_O_Si_bridges": 45, "oxygens_on_one_Si": 6, "O_O_bonds": 0}, "structure_from_the_learned_potentials": {"cell_angstrom": [10.5, 10.5, 29.0], "elements": "O Si O O O O Si O O O Si O O O Si O O Si O Si O Si O O O Si O Si Si O Si Si O O O O Si O O O O O Si O O O O O Si Si Si Si O O O O O O O O Si O O Si Si Si O O Si O Si O O Hf O Hf Hf Hf Hf O Hf O Hf Hf O O Hf O Hf O Hf O Hf O O Hf O O O Hf O Hf O O O O O O O O O O Hf O O O O O O O O O O O Hf Hf Hf O Hf O O Hf O O O O Hf O Hf O Hf O O O O Ga Ga O Ga O O Ga O Ga O O Ba O Ga O O Ba O", "tags": "0101000010011010010001010111010000100011110111101101010110111110100100111122112212211212121122221111122122211221212221111222122111121211122221211111111111111111111", "positions_angstrom": [[2.121, 7.28, 5.254], [6.462, 8.371, 9.903], [10.264, 1.556, 7.989], [6.565, 5.192, 13.945], [2.691, 8.242, 7.743], [8.355, 8.876, 6.808], [4.831, 10.38, 6.137], [0.05, 10.174, 6.028], [7.744, 0.418, 12.789], [6.27, 8.581, 8.376], [0.687, 0.964, 6.765], [2.403, 8.164, 11.889], [1.552, 2.43, 9.767], [10.127, 7.461, 5.625], [2.106, 6.758, 11.157], [0.096, 8.623, 8.04], [5.405, 4.219, 6.403], [4.877, 6.051, 10.149], [1.073, 3.748, 7.593], [0.381, 2.865, 8.748], [3.674, 9.359, 5.559], [9.214, 2.419, 11.045], [3.021, 3.514, 5.73], [7.749, 7.38, 10.052], [0.8, 4.905, 5.27], [6.016, 6.203, 12.842], [7.229, 7.306, 12.598], [4.057, 1.144, 11.521], [0.868, 6.426, 5.837], [5.545, 1.683, 11.803], [1.425, 3.586, 6.018], [3.498, 0.993, 8.36], [4.831, 1.484, 5.663], [4.603, 10.494, 7.73], [6.803, 9.75, 10.659], [6.742, 6.724, 6.646], [9.913, 8.779, 6.578], [4.023, 2.496, 7.962], [3.775, 0.807, 9.947], [9.9, 4.556, 13.779], [9.07, 8.906, 11.743], [7.933, 2.845, 11.959], [6.857, 8.356, 6.89], [10.016, 7.019, 14.049], [1.356, 5.825, 12.26], [9.631, 3.329, 9.738], [5.711, 5.426, 11.409], [1.055, 6.288, 7.456], [10.369, 5.849, 12.912], [6.864, 1.847, 12.751], [1.317, 7.613, 8.346], [8.422, 7.393, 11.514], [0.813, 2.128, 5.615], [1.21, 7.206, 9.886], [2.126, 0.716, 7.507], [1.409, 0.149, 11.161], [2.876, 2.21, 11.946], [6.137, 9.443, 5.894], [8.917, 0.882, 10.529], [3.303, 5.878, 10.5], [2.162, 9.704, 12.282], [0.091, 2.331, 11.955], [4.799, 7.084, 13.463], [5.452, 5.758, 7.017], [8.174, 10.226, 11.375], [3.242, 7.932, 6.225], [4.287, 6.706, 6.41], [5.103, 7.657, 10.366], [4.372, 2.923, 6.419], [5.309, 5.519, 8.623], [1.468, 1.787, 11.258], [9.445, 6.179, 11.615], [4.775, 4.006, 15.822], [8.089, 5.585, 18.367], [2.601, 3.33, 21.725], [4.352, 4.744, 22.211], [4.772, 8.181, 15.122], [9.686, 2.961, 19.678], [4.351, 9.991, 22.225], [6.106, 5.856, 21.931], [6.039, 8.605, 19.646], [9.6, 3.326, 21.729], [0.851, 4.742, 22.211], [2.723, 8.555, 19.579], [2.059, 2.198, 17.751], [2.601, 0.604, 21.929], [9.415, 8.459, 19.583], [4.35, 8.617, 23.696], [0.82, 0.452, 18.276], [7.848, 3.369, 23.684], [3.42, 2.752, 16.299], [6.034, 9.964, 18.156], [9.602, 2.075, 23.313], [2.601, 8.578, 21.741], [4.348, 3.372, 23.682], [0.852, 9.99, 22.225], [0.954, 4.481, 19.977], [9.849, 6.74, 18.646], [0.935, 1.84, 19.936], [0.936, 5.526, 18.116], [7.976, 0.722, 16.221], [7.853, 4.742, 22.215], [0.851, 6.176, 23.742], [7.828, 9.749, 20.098], [4.352, 0.933, 23.741], [6.099, 3.332, 21.727], [6.099, 8.579, 21.741], [4.336, 4.45, 20.081], [6.126, 4.894, 18.198], [0.852, 0.932, 23.743], [0.854, 3.37, 23.682], [9.675, 1.683, 18.083], [2.602, 7.323, 23.32], [4.349, 1.986, 19.347], [7.857, 6.176, 23.745], [9.601, 0.599, 21.934], [6.104, 0.604, 21.931], [1.949, 7.175, 18.465], [9.613, 4.246, 18.11], [7.538, 7.352, 19.204], [0.811, 9.458, 19.967], [9.603, 5.854, 21.927], [9.6, 8.575, 21.74], [4.352, 6.177, 23.74], [6.136, 3.22, 19.526], [7.85, 9.989, 22.227], [6.102, 2.08, 23.312], [9.496, 9.667, 18.077], [2.634, 3.143, 19.575], [7.893, 4.518, 20.084], [2.334, 1.934, 14.906], [2.602, 2.08, 23.311], [4.486, 7.328, 19.223], [2.6, 5.856, 21.926], [4.375, 9.755, 20.164], [4.584, 1.126, 16.493], [7.845, 0.705, 18.278], [7.852, 0.931, 23.746], [9.603, 7.322, 23.32], [0.852, 8.617, 23.696], [6.103, 7.325, 23.322], [3.21, 9.202, 15.437], [7.847, 8.616, 23.698], [7.903, 1.976, 19.954], [2.759, 10.079, 18.249], [6.249, 0.807, 15.578], [2.087, 0.088, 15.121], [0.647, 0.186, 16.258], [4.433, 0.459, 18.288], [7.956, 5.613, 16.258], [6.48, 2.112, 14.267], [9.525, 5.685, 15.273], [5.1, 6.683, 16.491], [4.438, 5.738, 18.235], [6.567, 2.211, 17.889], [0.531, 5.313, 16.209], [9.186, 9.362, 14.813], [1.261, 9.91, 13.601], [6.086, 5.218, 15.702], [2.933, 4.588, 17.915], [6.169, 9.515, 15.044], [10.072, 2.56, 15.588], [3.698, 10.314, 12.406]]}, "structure_after_r2SCAN": {"cell_angstrom": [10.5, 10.5, 29.0], "elements": "O Si O O O O Si O O O Si O O O Si O O Si O Si O Si O O O Si O Si Si O Si Si O O O O Si O O O O O Si O O O O O Si Si Si Si O O O O O O O O Si O O Si Si Si O O Si O Si O O Hf O Hf Hf Hf Hf O Hf O Hf Hf O O Hf O Hf O Hf O Hf O O Hf O O O Hf O Hf O O O O O O O O O O Hf O O O O O O O O O O O Hf Hf Hf O Hf O O Hf O O O O Hf O Hf O Hf O O O O Ga Ga O Ga O O Ga O Ga O O Ba O Ga O O Ba O", "tags": "0101000010011010010001010111010000100011110111101101010110111110100100111122112212211212121122221111122122211221212221111222122111121211122221211111111111111111111", "positions_angstrom": [[2.121, 7.28, 5.254], [6.598, 8.314, 9.877], [10.264, 1.556, 7.989], [6.895, 5.085, 13.888], [2.691, 8.242, 7.743], [8.355, 8.876, 6.808], [4.831, 10.38, 6.137], [0.05, 10.174, 6.028], [7.889, 0.309, 12.754], [6.27, 8.581, 8.376], [0.687, 0.964, 6.765], [2.543, 8.129, 11.866], [1.576, 2.377, 9.734], [10.127, 7.461, 5.625], [2.211, 6.741, 11.124], [0.096, 8.623, 8.04], [5.405, 4.219, 6.403], [4.982, 6.014, 10.172], [1.073, 3.748, 7.593], [0.381, 2.865, 8.748], [3.674, 9.359, 5.559], [9.323, 2.367, 11.067], [3.021, 3.514, 5.73], [7.903, 7.328, 9.974], [0.8, 4.905, 5.27], [6.236, 6.08, 12.821], [7.383, 7.229, 12.516], [4.18, 1.143, 11.501], [0.868, 6.426, 5.837], [5.67, 1.656, 11.822], [1.425, 3.586, 6.018], [3.498, 0.993, 8.36], [4.831, 1.484, 5.663], [4.603, 10.494, 7.73], [6.977, 9.696, 10.607], [6.742, 6.724, 6.646], [9.913, 8.779, 6.578], [4.023, 2.496, 7.962], [3.846, 0.816, 9.936], [10.192, 4.438, 13.784], [9.243, 8.821, 11.678], [8.05, 2.764, 11.993], [6.857, 8.356, 6.89], [10.281, 6.901, 14.049], [1.505, 5.762, 12.204], [9.675, 3.325, 9.777], [5.826, 5.329, 11.399], [1.055, 6.288, 7.456], [10.541, 5.745, 12.884], [7.006, 1.733, 12.765], [1.317, 7.613, 8.346], [8.58, 7.315, 11.445], [0.813, 2.128, 5.615], [1.272, 7.207, 9.888], [2.126, 0.716, 7.507], [1.528, 0.102, 11.184], [2.977, 2.192, 11.912], [6.137, 9.443, 5.894], [9.076, 0.832, 10.524], [3.407, 5.873, 10.477], [2.343, 9.668, 12.267], [0.209, 2.277, 11.96], [5.041, 6.924, 13.517], [5.452, 5.758, 7.017], [8.34, 10.149, 11.339], [3.242, 7.932, 6.225], [4.287, 6.706, 6.41], [5.274, 7.6, 10.425], [4.372, 2.923, 6.419], [5.309, 5.519, 8.623], [1.572, 1.743, 11.23], [9.577, 6.083, 11.616], [5.344, 3.822, 15.95], [8.64, 5.376, 18.394], [3.18, 3.079, 21.76], [4.931, 4.493, 22.246], [5.179, 8.005, 15.168], [10.238, 2.756, 19.701], [4.93, 9.74, 22.26], [6.685, 5.605, 21.966], [6.615, 8.378, 19.682], [10.179, 3.075, 21.764], [1.43, 4.491, 22.246], [3.292, 8.329, 19.617], [2.608, 1.994, 17.795], [3.18, 0.353, 21.964], [9.981, 8.245, 19.609], [4.929, 8.366, 23.732], [1.368, 0.24, 18.31], [8.426, 3.118, 23.719], [3.965, 2.561, 16.348], [6.596, 9.752, 18.196], [10.181, 1.824, 23.348], [3.18, 8.327, 21.776], [4.927, 3.121, 23.717], [1.431, 9.739, 22.26], [1.507, 4.265, 19.99], [10.412, 6.528, 18.66], [1.486, 1.614, 19.973], [1.484, 5.319, 18.118], [8.445, 0.568, 16.227], [8.432, 4.491, 22.25], [1.43, 5.925, 23.777], [8.394, 9.525, 20.133], [4.931, 0.682, 23.776], [6.677, 3.081, 21.762], [6.678, 8.328, 21.776], [4.877, 4.222, 20.123], [6.678, 4.717, 18.297], [1.431, 0.681, 23.778], [1.433, 3.12, 23.717], [10.22, 1.48, 18.109], [3.181, 7.072, 23.356], [4.898, 1.764, 19.409], [8.436, 5.925, 23.78], [10.18, 0.348, 21.969], [6.682, 0.353, 21.966], [2.527, 6.935, 18.513], [10.168, 4.033, 18.102], [8.117, 7.139, 19.238], [1.376, 9.217, 19.998], [10.182, 5.603, 21.962], [10.178, 8.324, 21.775], [4.93, 5.926, 23.776], [6.684, 3.018, 19.57], [8.429, 9.738, 22.262], [6.681, 1.829, 23.347], [10.043, 9.461, 18.111], [3.185, 2.923, 19.615], [8.491, 4.291, 20.109], [2.86, 1.794, 14.939], [3.181, 1.83, 23.346], [5.055, 7.113, 19.257], [3.179, 5.605, 21.961], [4.949, 9.531, 20.197], [5.08, 0.908, 16.566], [8.398, 0.505, 18.313], [8.431, 0.68, 23.782], [10.182, 7.071, 23.356], [1.431, 8.366, 23.732], [6.682, 7.074, 23.357], [3.636, 9.061, 15.404], [8.426, 8.365, 23.733], [8.462, 1.749, 19.987], [3.311, 9.857, 18.292], [6.704, 0.598, 15.613], [2.541, -0.042, 15.116], [1.153, 0.044, 16.303], [4.988, 0.239, 18.351], [8.418, 5.438, 16.282], [6.669, 1.912, 14.303], [9.997, 5.55, 15.314], [5.565, 6.501, 16.521], [4.98, 5.531, 18.244], [7.094, 2.007, 17.947], [1.03, 5.18, 16.199], [9.579, 9.27, 14.772], [1.54, 9.873, 13.649], [6.574, 5.079, 15.678], [3.475, 4.369, 17.938], [6.616, 9.303, 15.085], [10.618, 2.416, 15.651], [3.865, 10.291, 12.359]]}, "run_times": ["melt and quench of 2 cells with the learned potential PET-MAD, 64 runs (163 atoms): 2,168 to 7,586 s each on 4 vCPUs (AMD EPYC, Intel Xeon).", "r²SCAN relaxation, 128 runs (163 atoms): 116 to 710 s each on 16 vCPUs (AMD EPYC, Intel Xeon).", "HSE06 single point, 4 runs (163 atoms): 454 to 679 s each on 16 vCPUs (AMD EPYC)."]}